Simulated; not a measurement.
{"formula": "InAs", "space_group": "F-43m", "property": "a dopant's or impurity's charge states, levels and formation energy", "of": {"defect": "Sb on In's site"}, "series": ["Guests on In's site in InAs (F-43m)", "Sb on In's site in different crystals"], "results": {"r²SCAN+rVV10": {"method": {"name": "r²SCAN+rVV10 supercell at one k-point, searched from several starting structures in PBEsol, corrected for its size, and set against HSE06's band edges, with the energies of the states that are stable or nearly so from a larger supercell of 128 atoms at four k-points", "program": "VASP 6.6.1 for the supercells and the alignment of the band edges, and our DFT code for the host's permittivities, gap in HSE06 and competing phases, with our own scripts for the search, the relaxations and the size correction", "known_error": "As it's run here, against 16 measured levels of s and p elements on a site (12 in Si or Ge), this method was 0.09 eV off on average, or 7% of the gap (34% at worst), where guessing mid-gap is 31% off. That passed our mark. It gave no value for 2 more. For impurities of all sorts it missed our pass mark in Ge, since it lacked over a fifth of the levels and it often mistook the change from one guest to another: 29 levels were 24% of the gap off on average, and mostly too high. The tests of the method as it's run here weren't blind: the calculation, and our rules for which values count, were refined after results on those cases had been seen, though nothing was fitted to them. Formation energies were checked only for 8 interstitial 3d metals in Si, and were 0.43 eV (16%) from measured ones on average, and mostly too low.", "formation_energies": "They are VASP's, all lowered by 0.02 eV, which is our DFT code's difference from it on single points at a charge of +2, each with its own elements. That is because VASP's PAW files here are lighter."}, "values": {"host_band_gap_in_HSE06_eV": 0.43, "stable_charges": [2, 1], "further_charges_may_be_stable": true, "transition_levels": [{"charges": "+2/+1", "above_valence_band_eV": null, "below_conduction_band_eV": null}], "formation_energy_with_fermi_level_at_valence_band_top_eV": {"+2": 0.19, "+1": null}, "formation_energy_with_fermi_level_in_mid_gap_eV": 0.61, "growth_for_these_energies": {"favours_the_defect": "most", "chemical_potentials_from_elements_at_0_K_eV": {"Sb": -0.02, "In": -0.72}, "in_equilibrium_with": ["solid SbAs from the Materials Project"]}}, "bader_charges": {"method": "Bader's partition of r²SCAN+rVV10's density in our DFT code, on VASP's structures and spins, in units of e. They are usually much smaller than formal charges.", "by_the_cell's_charge": {"+2": {"guest": 0.61, "atom_that_it_replaces": 0.84, "nearest_neighbours": [{"element": "As", "count": 4, "mean_charge": -0.64, "in_the_perfect_crystal": -0.84}]}}}, "second_code": {"method": "Our DFT code repeated the stable states in r²SCAN+rVV10 as single points on VASP's structures and spins, with its own PAW files and its own energies of the elements. It then searched each for a lower electronic state, with the spin free and the atoms held. The structures, the band edges, any change in a larger supercell and any hydrogen-like estimate are taken from the first calculation, so those aren't checked.", "formation_energy_from_the_elements_in_mid_gap": {"VASP_eV": 1.33, "dft_eV": 1.32, "difference_as_percent": -1.4}, "search_by_charge": {"+2": "It found no state more than 0.05 eV lower."}}}, "HSE06": {"method": {"name": "HSE06 supercell at one k-point, with the atoms relaxed from where r²SCAN+rVV10 left them after a search in PBEsol, and corrected for its size, with r²SCAN+rVV10's changes of energy in a larger supercell of 128 atoms at four k-points", "program": "Our DFT code, after the semilocal runs in VASP 6.6.1, with our own scripts for the search, the relaxations and the size correction", "known_error": "As it's run here, against 18 measured levels of s and p elements on a site (13 in Si or Ge), this method was 0.08 eV off on average, or 9% of the gap (36% at worst), and mostly too high, where guessing mid-gap is 32% off. That passed our mark. For impurities of all sorts it missed our pass mark in Ge, since it lacked over a fifth of the levels and it often mistook the change from one guest to another: 30 levels were 24% of the gap off on average, and mostly too high. The tests of the method as it's run here weren't blind: the calculation, and our rules for which values count, were refined after results on those cases had been seen, though nothing was fitted to them."}, "values": {"host_band_gap_eV": 0.43, "stable_charges": null, "transition_levels": [{"charges": "+2/+1", "above_valence_band_eV": null, "below_conduction_band_eV": null}, {"charges": "+1/0", "above_valence_band_eV": null, "below_conduction_band_eV": null}]}}, "DD-RSH-CAM": {"method": {"name": "DD-RSH-CAM supercell at one k-point, with the atoms relaxed from where r²SCAN+rVV10 left them after a search in PBEsol, and corrected for its size, with r²SCAN+rVV10's changes of energy in a larger supercell of 128 atoms at four k-points", "program": "Our DFT code, after the semilocal runs in VASP 6.6.1, with our own scripts for the search, the relaxations and the size correction", "known_error": "As it's run here, against 16 measured levels of s and p elements on a site (13 in Si or Ge), this method was 0.10 eV off on average, or 10% of the gap (42% at worst), and mostly too high, where guessing mid-gap is 31% off. That passed our mark. It gave no value for 2 more. For impurities of all sorts it missed our pass mark in Ge, since it lacked over a fifth of the levels and it often mistook the change from one guest to another: 30 levels were 23% of the gap off on average, and mostly too high. The tests of the method as it's run here weren't blind: the calculation, and our rules for which values count, were refined after results on those cases had been seen, though nothing was fitted to them."}, "values": {"host_band_gap_eV": 0.53, "stable_charges": null, "transition_levels": [{"charges": "+2/+1", "above_valence_band_eV": null, "below_conduction_band_eV": null}, {"charges": "+1/0", "above_valence_band_eV": null, "below_conduction_band_eV": null}]}}}, "agreement": "This defect has settled charges or levels only in r²SCAN+rVV10, so no other functional confirms them.", "formation_energy_from_the_elements_in_mid_gap": {"about": "The guest comes from its element at 0 K, and any atom that it replaces returns to its own, so no compound limits their chemical potentials. The Fermi level is in the middle of HSE06's gap, and each method has its own lowest charge there. The elements have r²SCAN's structures and magnetic orders in each method, but for weak moments and moves worth under 0.05 eV, and any change that r²SCAN found in a larger supercell is added in each. Unless it's noted otherwise, the r²SCAN and rev-vdW-DF2 values are VASP's, shifted by our DFT code's difference from it on single points in r²SCAN. The HSE06 value comes from the same code and supercells as its levels, with no dispersion forces. The rev-vdW-DF2 value comes from single points in VASP on r²SCAN's structures and spins, at each charge within 0.5 eV of the lowest in r²SCAN. HSE06's and rev-vdW-DF2's formation energies haven't been checked against measurements.", "r²SCAN+rVV10": {"program": "VASP, shifted towards our DFT code", "charge": 2, "energy_eV": 1.32}, "HSE06": {"no_value": "It isn't settled in this method."}, "rev-vdW-DF2": {"program": "VASP, shifted towards our DFT code", "charge": 2, "energy_eV": 1.01}, "agreement": {"on_the_sign": "they agree", "spread_eV": 0.31, "spread_as_percent_of_the_mean_size": 27}}, "explaining_quantities": {"about": "These are for the first supercell, and the charges that came out stable, except those whose energy is only an estimate. Each functional relaxes from the last one's structure, and stops once it's predicted to gain under 8 meV more (16 in r²SCAN, after its first step), so distances may be a few hundredths of an Å off its own minimum, or still the last one's. One k-point can split bonds that should be equal, by as much as 6% for a soft centre in a narrow gap, and so a splitting of that size doesn't show a real distortion. A guest's move off its site may be false too. Orbitals are Kohn–Sham ones at the supercell's one k-point, which misses the band edges, and count from that functional's own valence-band top with no correction for the cell's charge, so they aren't transition levels. The nearest atoms needn't all be bonded.", "host_band_edges_on_r²SCAN+rVV10's_structure_with_the_mean_potentials_aligned": {"r²SCAN+rVV10": {"valence_band_top_eV": 0.0, "conduction_band_bottom_eV": 0.13}, "HSE06": {"valence_band_top_eV": -0.16, "conduction_band_bottom_eV": 0.26}}, "host_static_permittivity_in_HSE06_principal_values": [14.7, 14.7, 14.7], "r²SCAN+rVV10": {"moments_and_shares": "within VASP's atomic spheres", "nearest_atoms_of_the_replaced_atom_Å": {"As": [2.63, 2.63, 2.64, 2.64]}, "by_charge": {"+2": {"no_atom_moved_in_this_functional": true, "nearest_atoms_Å": {"As": [2.64, 2.65, 2.65, 2.65]}, "guest_off_its_site_Å": 0.01, "largest_move_of_a_host_atom_Å": 0.08, "the_cell's_moment_μB": 0, "highest_filled_orbital": {"eV": -0.18, "percent_on_the_guest": 0}, "lowest_empty_orbital": {"eV": 0.61, "percent_on_the_guest": 19}}}}, "HSE06": {"moments_and_shares": "Hirshfeld's and Voronoi's, in our DFT code", "nearest_atoms_of_the_replaced_atom_Å": {"As": [2.63, 2.63, 2.64, 2.64]}, "by_charge": {"+2": {"is_settled": false, "no_atom_moved_in_this_functional": true, "nearest_atoms_Å": {"As": [2.64, 2.65, 2.65, 2.65]}, "guest_off_its_site_Å": 0.01, "largest_move_of_a_host_atom_Å": 0.08, "the_cell's_moment_μB": 0, "highest_filled_orbital": {"eV": -0.25, "percent_on_the_guest": 0}, "lowest_empty_orbital": {"eV": 1.04, "percent_on_the_guest": 13}}}}, "DD-RSH-CAM": {"moments_and_shares": "Hirshfeld's and Voronoi's, in our DFT code", "nearest_atoms_of_the_replaced_atom_Å": {"As": [2.63, 2.63, 2.64, 2.64]}, "by_charge": {"+2": {"is_settled": false, "nearest_atoms_Å": {"As": [2.63, 2.63, 2.64, 2.64]}, "guest_off_its_site_Å": 0.01, "largest_move_of_a_host_atom_Å": 0.08, "the_cell's_moment_μB": 0, "highest_filled_orbital": {"eV": -0.23, "percent_on_the_guest": 0}, "lowest_empty_orbital": {"eV": 1.11, "percent_on_the_guest": 13}}}}}, "structure": {"host": {"relaxed_in": "r²SCAN+rVV10", "relaxed_by": "our DFT code", "cell": {"a": 6.082}, "sites": [["In", "4a", 0, 0, 0], ["As", "4c", 0.25, 0.25, 0.25]], "starting_structure": "a measured one from the Crystallography Open Database"}, "defect_in_r²SCAN+rVV10": {"supercell_vectors_Å": [[9.123, 0.0, -9.123], [0.0, 9.123, -9.123], [9.123, 9.123, 0.0]], "the_16_nearest_atoms_from_the_guest_by_charge_Å": {"+2": [["As", 1.53, 1.51, 1.53], ["As", 1.52, -1.54, -1.52], ["As", -1.52, -1.54, 1.52], ["As", -1.54, 1.51, -1.54], ["In", -3.06, 0.04, 3.06], ["In", -3.07, 3.06, 0.05], ["In", 3.06, 3.06, -0.05], ["In", 0.05, 3.06, -3.07], ["In", 3.06, 0.05, -3.07], ["In", -0.06, 3.06, 3.07], ["In", 3.07, -3.07, 0.06], ["In", -3.06, -3.08, -0.07], ["In", -0.06, -3.08, -3.06], ["In", 0.06, -3.08, 3.07], ["In", 3.07, -0.07, 3.07], ["In", -3.07, -0.08, -3.07]]}}}, "notes": {"on all the methods": ["Charges from +2 to −2 were calculated, in a supercell of 54 atoms whose images lie 12.9 Å apart. There, at one mean-value k-point, away from Γ, VASP relaxed 36 defect structures with PBEsol, and then, with r²SCAN+rVV10, the best at each charge that the defect held. A relaxation stops, often at its first step in the second functional, once it is predicted to gain under 4 meV more in the first or 8 meV in the second (16 after its first step), and that gain is counted. One that runs out of steps may have up to 50 meV left. The size correction (after Kumagai and Oba) uses a static permittivity of 14.7, from our DFT code's perturbation theory with HSE06. Of the structures in PBEsol, 12 began from random distortions, at charges of +2, +1 and 0. Where PBEsol left other forms near the best there, the lowest few were relaxed in r²SCAN+rVV10 too. Last, five in PBEsol began from the best structure of a nearby charge. That stage found no clearly lower state that is counted.", "Only the nearest neighbours are listed, so longer bonds may be left out.", "Every value leaves out spin–orbit coupling, which in r²SCAN+rVV10 narrows the host's gap by 0.11 eV (80%).", "The host was relaxed with its symmetry kept. On a coarser k-mesh that both codes took, VASP's gap with the supercell's PAW files differs from our DFT code's in HSE06 by −0.006 eV (−1.5%), and in DD-RSH-CAM by −0.042 eV (−7.8%). The conduction-band bottom is set by our DFT code's gap, so depths below it from VASP's cells would change by as much against VASP's own.", "DD-RSH-CAM's share of exact exchange comes from the electronic permittivity in HSE06, since r²SCAN nearly closes the gap, and wasn't made self-consistent. Fitted to the screening in the random-phase approximation on r²SCAN's bands, its inverse range is 1.17 Å⁻¹.", "Spin–orbit coupling closes the host's gap in r²SCAN, or nearly does, and may invert its bands, so that gap's change may understate how far the edges move.", "The search can still miss a lower structure. In 91 settled defects of a random sample, twelve further random starting structures at each charge that they held lowered the least energy at some Fermi level by over 0.1 eV in 11, in r²SCAN's first supercell. The median of those falls was 0.4 eV (17% of the gap), and the largest 1.9 eV. Counting unstable charges too, 27 of 424 states fell by over 0.1 eV. This record's values include no such further random structures.", "To scale any error here, 0.1 eV is 23% of this crystal's gap in HSE06. The tests and other runs of ours that the methods' notes cite mostly used earlier builds of the programs."], "on r²SCAN+rVV10": ["Aligned by the mean electrostatic potential, HSE06's valence-band top lies 0.16 eV below r²SCAN+rVV10's, and its conduction-band bottom 0.14 eV above r²SCAN+rVV10's, whose gap is 0.13 eV with the supercell's settings. Unless it is said below, a deep level stays put while those edges move, so its depth changes by that edge's shift.", "With r²SCAN+rVV10, VASP also relaxed the states that are stable or nearly so in a larger supercell, of 128 atoms whose images lie 17.2 Å apart, and corrected them likewise. That changed their energies by −0.03 eV at +2 and +0.05 eV at +1. In that cell they and the perfect crystal were last relaxed with four k-points in place of one, which by itself changed their energies by up to 0.02 eV. The results include those changes, while the structures are the first cell's. Any other charge takes the change of the nearest one that was repeated. Counting from the valence-band top, the first cell alone gave (+2/+1) at 0.37 eV; (+1/0) not settled.", "The level (+2/+1) isn't settled: at a charge of +1, the search for a trapped electron found, as its lowest, one that has at most a quarter of its orbital on any one atom, and whose depth this method can't give. It isn't known whether the defect can turn negative.", "At a charge of +2, it has 4 As at 2.65 Å, where In had 4 As at 2.63 Å.", "These further numbers aren't settled. By r²SCAN+rVV10's own states, at +2, +1, 0, −1 and −2, (+2/+1) lies 0.03 eV inside the conduction band, and (+1/0) lies 0.31 eV inside the conduction band. At a charge of +1 the search for a trapped electron found one that is bound by 0.10 eV, but only 19% of it lies on its leading atom. The distortion that traps the electron costs 0.21 eV, so that its light would peak at 0.12 eV.", "Whether a charge more negative than +1 is stable isn't known, since that turns on an energy that this method can't give.", "These numbers aren't settled, and are only for information. With the Fermi level at the valence-band top, the formation energy came out at 0.60 eV or less at a charge of +1, 1.03 eV or less at 0, 2.90 eV at −1 and 4.92 eV at −2. A bound isn't a run's energy, but that of the next charge with a weakly bound carrier added.", "The chemical potentials rest on energies at 0 K in r²SCAN+rVV10, by our DFT code, of the elements, the host and any competing phases, each relaxed within its symmetry and searched for lower magnetic states in small cells. Those phases were picked from lists of known and predicted crystals by earlier calculations and learned potentials' estimates, so one may have been missed. Unmeasured cells that seem to be only the host with a little of the guest weren't counted.", "The formation energy depends only on the difference between the two chemical potentials, and other pairs may give the same."], "on HSE06": ["Our DFT code then relaxed the perfect cell and five of the defect's structures in HSE06, on the same lattice but without dispersion forces. The perfect cell's atoms hardly moved. The valence-band top is the perfect cell's highest level, moved by HSE06's step from its k-point to the true top, and the gap of 0.4 eV is HSE06's by our DFT code.", "At each structure's end our DFT code searched for a lower electronic state, with the net spin free. The atoms were held in that search, so it can miss a state that is lower only once they have moved. For the states that count it found none more than 0.03 eV lower.", "With r²SCAN+rVV10, VASP also relaxed the states that are stable or nearly so in a larger supercell, of 128 atoms whose images lie 17.2 Å apart, and corrected them likewise. That changed their energies by −0.03 eV at +2 and +0.05 eV at +1. In that cell they and the perfect crystal were last relaxed with four k-points in place of one, which by itself changed their energies by up to 0.02 eV. HSE06 wasn't run in that cell, and its energies at those charges are given the same changes. Any other charge takes the change of the nearest one that was repeated.", "As the Fermi level rises through the gap, the defect's charge seems to go from +2 to +1, then 0. (+2/+1) isn't settled: at a charge of +1, the search for a trapped electron found, as its lowest, one that has at most a quarter of its orbital on any one atom, and whose depth this method can't give. (+1/0) isn't settled: at a charge of +1, the search for a trapped electron found, as its lowest, one that has at most a quarter of its orbital on any one atom, and whose depth this method can't give. It isn't known whether the defect can turn negative.", "Counting from the valence-band top, the study from r²SCAN+rVV10's energies, in the same gap, has (+2/+1) not settled; (+1/0) not settled. Not all of that study's levels are settled.", "At a charge of +2, it has 4 As at 2.65 Å, where In had 4 As at 2.63 Å.", "The defect's own relaxation in HSE06 gained 0.00 eV at +2, 0.00 eV at +1, 0.01 eV at 0, 0.02 eV at −1 and 0.04 eV at −2.", "These further numbers aren't settled. By HSE06's own states, at +2, +1, 0, −1 and −2, (+2/+1) lies 0.15 eV inside the conduction band, and (+1/0) lies 0.38 eV inside the conduction band."], "on DD-RSH-CAM": ["Our DFT code then relaxed the perfect cell and five of the defect's structures in DD-RSH-CAM, on the same lattice but without dispersion forces. The perfect cell's atoms hardly moved. The valence-band top is the perfect cell's highest level, moved by DD-RSH-CAM's step from its k-point to the true top, and the gap of 0.5 eV is DD-RSH-CAM's by our DFT code. DD-RSH-CAM's share of exact exchange falls from 100% at short range to 8% at long range, which is the inverse of the crystal's electronic permittivity, and is half way between at 0.4 Å.", "At each structure's end our DFT code searched for a lower electronic state, with the net spin free. The atoms were held in that search, so it can miss a state that is lower only once they have moved. For the states that count it found none more than 0.03 eV lower.", "With r²SCAN+rVV10, VASP also relaxed the states that are stable or nearly so in a larger supercell, of 128 atoms whose images lie 17.2 Å apart, and corrected them likewise. That changed their energies by −0.03 eV at +2 and +0.05 eV at +1. In that cell they and the perfect crystal were last relaxed with four k-points in place of one, which by itself changed their energies by up to 0.02 eV. DD-RSH-CAM wasn't run in that cell, and its energies at those charges are given the same changes. Any other charge takes the change of the nearest one that was repeated.", "As the Fermi level rises through the gap, the defect's charge seems to go from +2 to +1, then 0. (+2/+1) isn't settled: at a charge of +1, the search for a trapped electron found, as its lowest, one that has at most a quarter of its orbital on any one atom, and whose depth this method can't give. (+1/0) isn't settled: at a charge of +1, the search for a trapped electron found, as its lowest, one that has at most a quarter of its orbital on any one atom, and whose depth this method can't give. It isn't known whether the defect can turn negative.", "Counting from the valence-band top, the study from r²SCAN+rVV10's energies, in HSE06's gap of 0.4 eV, has (+2/+1) not settled; (+1/0) not settled. Not all of that study's levels are settled.", "At a charge of +2, it has 4 As at 2.64 Å, where In had 4 As at 2.63 Å.", "The defect's own relaxation in DD-RSH-CAM gained 0.00 eV at +2, 0.00 eV at +1, 0.01 eV at 0, 0.01 eV at −1 and 0.02 eV at −2.", "These further numbers aren't settled. By DD-RSH-CAM's own states, at +2, +1, 0, −1 and −2, (+2/+1) lies 0.08 eV inside the conduction band, and (+1/0) lies 0.29 eV inside the conduction band."]}, "run_times": ["HSE06 single point, with a search for lower states, in our DFT code (54 atoms): 255 s on 8 vCPUs (AMD EPYC).", "HSE06 relaxation, with a search for lower states, in our DFT code (54 atoms): 146 s on 8 vCPUs (AMD EPYC).", "HSE06 band edges of the host in our DFT code (2 atoms): 5 s on 16 vCPUs (AMD EPYC).", "HSE06 relaxation, with a search for lower states, in our DFT code, 5 runs (54 atoms): 11 to 19 s each on one H200.", "DD-RSH-CAM single point, with a search for lower states, in our DFT code (54 atoms): 230 s on 8 vCPUs (AMD EPYC).", "DD-RSH-CAM relaxation, with a search for lower states, in our DFT code (54 atoms): 110 s on 8 vCPUs (AMD EPYC).", "DD-RSH-CAM band edges of the host in our DFT code (2 atoms): 8 s on 16 vCPUs (AMD EPYC).", "DD-RSH-CAM relaxation, with a search for lower states, in our DFT code, 5 runs (54 atoms): 17 to 32 s each on one H200.", "HSE06 single point of a reference in our DFT code, 2 runs (1 to 2 atoms): 15 to 18 s each on 8 vCPUs (AMD EPYC).", "r²SCAN+rVV10 single point, with a search for lower states, in our DFT code, 2 runs (54 atoms): 44 s each on 8 vCPUs (AMD EPYC).", "r²SCAN+rVV10 single point of a reference in our DFT code, 2 runs (1 to 2 atoms): 3 to 18 s each on 8 vCPUs (AMD EPYC, Intel Xeon)."]}